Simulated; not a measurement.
{"series": "Oxygen vacancies in amorphous In–Ga–Zn oxides in which Zn is 1/2 of the cations", "what_changes": "how much of the rest is Ga, in place of In, and the rate of cooling where the members' names differ in it", "about": "These values are gathered from the members' own records, and the series may have further members that aren't given here. A pair of members is compared in the methods that have both. The methods disagree on it if two put it in opposite orders, each by more than any stated margin, and it's otherwise too close to tell if one is within that margin. Signs are counted likewise. A percentage is null where the mean size is within the margin. Agreement between methods doesn't show that they're right.", "quantities": [{"quantity": "the share of sites that aren't at charge +2 with the Fermi level at the conduction edge, before any hop, in %", "methods_and_checks": ["Plane-wave PAW DFT, in periodic amorphous cells of about 72 metal atoms that a learned potential quenched and r²SCAN relaxed. r²SCAN found the structures, and the hybrids are single points there. DD-PBE0 has 1/ε∞ of exact exchange, and HISS is a double range-separated hybrid. \"HSE06, relaxed\" is no single point, but has each structure converged again in HSE06. At each charge DFT relaxed starting structures about the site, and for a full shell that stayed there a learned potential proposed more. The lowest form at the site was taken, which needn't be the lowest in the cell. Where hops were searched, it then settled, step by step, into any lower minimum that it reaches with its electrons kept, either over less than 0.2 eV or, if that minimum is no hop away, by a way no higher than its lowest hop. Values are for the settled form unless they say otherwise. A vacancy lies at that O site of the perfect film which is left over when all O are matched to those by the least movement, so it can move while trapped electrons stay on some of the same metals. An ionised one often settles at another site, and its main level then includes that move. Annealing, which wasn't done, would let an ionised one find lower sites and the glass close up further about it, and so raise its levels. A formation energy has the Fermi level at the conduction edge, counts O from ½O₂ and H from ½H₂ at rest, and has Kumagai and Oba's correction for a charge's images. A level (q/q′) is the Fermi level at which those charges tie. Levels are counted from the same method's conduction edge in the perfect cell, with its atoms at rest, so a negative one is in the gap and a positive one in the band. A site that traps nothing in r²SCAN counts as a donor in the hybrids too, in which no search was made. From each method's conduction edge, 29 levels lay on average 0.57 eV higher in r²SCAN than in the RPA with G₀W₀'s edge, and 0.40 higher in HSE06 (19 and 14% of G₀W₀'s gap). DD-PBE0's and HISS's differed from the RPA's by 2 and 5% of it (root mean squares), though their gaps are 17% wider. In a larger sample r²SCAN's offset from the RPA was about 60% greater in Ga₂O₃ than in In-rich films, and HSE06's 35% (from seven and eight levels), so both probably understate a fall in levels with Ga. Shallow forms may ionise in a larger cell, and are commonest in films with little Ga. We found no measured thermodynamic level or formation energy of this defect in an amorphous film, so those and their trends with composition are unchecked. In crystalline ZnO, each method makes the vacancy deep, with no stable +1 charge, as is observed. Its filled level's depth there was 32% (1.0 eV) less than its absorption peak's energy in HSE06, which misses our bar of 0.8 eV, and 9 to 11% less in DD-PBE0 and HISS. With no bar set, 53 neutral vacancies' filled levels in amorphous InGaZnO₄ were compared with the mean optical depths of states in two sorts of transistor, which were put down to vacancies only by comparison with DFT. On average HSE06's were 17 and 31% too shallow, DD-PBE0's 36 and 13% too deep, and HISS's within 15%. HSE06's gap of amorphous InGaZnO₄ is 21% under measured ones, and DD-PBE0's and HISS's are 8 to 9% over."], "members": [{"member": "In:Ga:Zn = 1:0:1, cooled at 10 K/ps", "note": "Of 28 sites.", "r²SCAN": 7.0, "HSE06": 21.0, "DD-PBE0": 39.0, "HISS": 39.0}, {"member": "In:Ga:Zn = 5:1:6, cooled at 10 K/ps", "note": "Of 28 sites.", "r²SCAN": 11.0, "HSE06": 21.0, "DD-PBE0": 68.0, "HISS": 61.0}, {"member": "In:Ga:Zn = 2:1:3, cooled at 10 K/ps", "note": "Of 28 sites.", "r²SCAN": 7.0, "HSE06": 21.0, "DD-PBE0": 50.0, "HISS": 43.0}, {"member": "In:Ga:Zn = 1:1:2, cooled at 30 K/ps", "note": "Of 32 sites.", "r²SCAN": 19.0, "HSE06": 53.0, "DD-PBE0": 97.0, "HISS": 84.0}, {"member": "In:Ga:Zn = 0:1:1, cooled at 10 K/ps", "note": "Of 32 sites.", "r²SCAN": 53.0, "HSE06": 75.0, "DD-PBE0": 94.0, "HISS": 88.0}], "agreement": {"margin": 13.0, "all methods": {"on_each_member's_sign": {"agree": 2, "disagree": 0, "too_close_to_tell": 3}, "on_each_pair's_order": {"agree": 3, "disagree": 0, "too_close_to_tell": 7}}, "HSE06 against r²SCAN": {"on_each_member's_sign": {"agree": 2, "disagree": 0, "too_close_to_tell": 3}, "on_each_pair's_order": {"agree": 4, "disagree": 0, "too_close_to_tell": 6}, "mean_difference": 18.8, "mean_absolute_difference_as_percent_of_the_mean_size": 96.9, "mean_absolute_difference_in_changes_between_members_as_percent_of_their_mean_size": 53.8}, "DD-PBE0 against r²SCAN": {"on_each_member's_sign": {"agree": 2, "disagree": 0, "too_close_to_tell": 3}, "on_each_pair's_order": {"agree": 3, "disagree": 0, "too_close_to_tell": 7}, "mean_difference": 50.2, "mean_absolute_difference_as_percent_of_the_mean_size": 258.8, "mean_absolute_difference_in_changes_between_members_as_percent_of_their_mean_size": 103.8}, "HISS against r²SCAN": {"on_each_member's_sign": {"agree": 2, "disagree": 0, "too_close_to_tell": 3}, "on_each_pair's_order": {"agree": 3, "disagree": 0, "too_close_to_tell": 7}, "mean_difference": 43.6, "mean_absolute_difference_as_percent_of_the_mean_size": 224.7, "mean_absolute_difference_in_changes_between_members_as_percent_of_their_mean_size": 77.9}}}, {"quantity": "the mean over sites of the level (+2/0) from the conduction edge, in eV", "methods_and_checks": ["Plane-wave PAW DFT, in periodic amorphous cells of about 72 metal atoms that a learned potential quenched and r²SCAN relaxed. r²SCAN found the structures, and the hybrids are single points there. DD-PBE0 has 1/ε∞ of exact exchange, and HISS is a double range-separated hybrid. \"HSE06, relaxed\" is no single point, but has each structure converged again in HSE06. At each charge DFT relaxed starting structures about the site, and for a full shell that stayed there a learned potential proposed more. The lowest form at the site was taken, which needn't be the lowest in the cell. Where hops were searched, it then settled, step by step, into any lower minimum that it reaches with its electrons kept, either over less than 0.2 eV or, if that minimum is no hop away, by a way no higher than its lowest hop. Values are for the settled form unless they say otherwise. A vacancy lies at that O site of the perfect film which is left over when all O are matched to those by the least movement, so it can move while trapped electrons stay on some of the same metals. An ionised one often settles at another site, and its main level then includes that move. Annealing, which wasn't done, would let an ionised one find lower sites and the glass close up further about it, and so raise its levels. A formation energy has the Fermi level at the conduction edge, counts O from ½O₂ and H from ½H₂ at rest, and has Kumagai and Oba's correction for a charge's images. A level (q/q′) is the Fermi level at which those charges tie. Levels are counted from the same method's conduction edge in the perfect cell, with its atoms at rest, so a negative one is in the gap and a positive one in the band. A site that has no such form, as one that traps nothing, has no value. Two sites of a cell that give the same values, as where they lead to one form, count once. The methods share their sites, so they can agree on a difference that is only the sites' scatter, and the margin is only about one standard error of a difference. From each method's conduction edge, 29 levels lay on average 0.57 eV higher in r²SCAN than in the RPA with G₀W₀'s edge, and 0.40 higher in HSE06 (19 and 14% of G₀W₀'s gap). DD-PBE0's and HISS's differed from the RPA's by 2 and 5% of it (root mean squares), though their gaps are 17% wider. In a larger sample r²SCAN's offset from the RPA was about 60% greater in Ga₂O₃ than in In-rich films, and HSE06's 35% (from seven and eight levels), so both probably understate a fall in levels with Ga. Shallow forms may ionise in a larger cell, and are commonest in films with little Ga. We found no measured thermodynamic level or formation energy of this defect in an amorphous film, so those and their trends with composition are unchecked. In crystalline ZnO, each method makes the vacancy deep, with no stable +1 charge, as is observed. Its filled level's depth there was 32% (1.0 eV) less than its absorption peak's energy in HSE06, which misses our bar of 0.8 eV, and 9 to 11% less in DD-PBE0 and HISS. With no bar set, 53 neutral vacancies' filled levels in amorphous InGaZnO₄ were compared with the mean optical depths of states in two sorts of transistor, which were put down to vacancies only by comparison with DFT. On average HSE06's were 17 and 31% too shallow, DD-PBE0's 36 and 13% too deep, and HISS's within 15%. HSE06's gap of amorphous InGaZnO₄ is 21% under measured ones, and DD-PBE0's and HISS's are 8 to 9% over."], "members": [{"member": "In:Ga:Zn = 1:0:1, cooled at 10 K/ps", "note": "Over 24 of 28 sites, with a standard error of about 0.07. It leaves out the 3 at which r²SCAN traps nothing, and so is probably too deep for the film as a whole. At 6 of those 24 sites it rests on a form that is shallow in r²SCAN, with a filled level over the conduction edge or within 0.3 eV of it, and half or more of such forms ionised in a larger cell.", "r²SCAN": 0.48, "HSE06": 0.3, "DD-PBE0": 0.01, "HISS": 0.01, "HSE06, relaxed": 0.27}, {"member": "In:Ga:Zn = 5:1:6, cooled at 10 K/ps", "note": "Over 25 of 28 sites, with a standard error of about 0.07. It leaves out the 2 at which r²SCAN traps nothing, and so is probably too deep for the film as a whole. At 4 of those 25 sites it rests on a form that is shallow in r²SCAN, with a filled level over the conduction edge or within 0.3 eV of it, and half or more of such forms ionised in a larger cell.", "r²SCAN": 0.41, "HSE06": 0.2, "DD-PBE0": -0.12, "HISS": -0.11, "HSE06, relaxed": 0.17}, {"member": "In:Ga:Zn = 2:1:3, cooled at 10 K/ps", "note": "Over 27 of 28 sites, with a standard error of about 0.08. It leaves out the 1 at which r²SCAN traps nothing, and so is probably too deep for the film as a whole. At 7 of those 27 sites it rests on a form that is shallow in r²SCAN, with a filled level over the conduction edge or within 0.3 eV of it, and half or more of such forms ionised in a larger cell.", "r²SCAN": 0.51, "HSE06": 0.32, "DD-PBE0": -0.02, "HISS": 0.02, "HSE06, relaxed": 0.28}, {"member": "In:Ga:Zn = 1:1:2, cooled at 30 K/ps", "note": "Over 30 of 32 sites, with a standard error of about 0.05. At 1 of those 30 sites it rests on a form that is shallow in r²SCAN, with a filled level over the conduction edge or within 0.3 eV of it, and half or more of such forms ionised in a larger cell.", "r²SCAN": 0.21, "HSE06": -0.01, "DD-PBE0": -0.41, "HISS": -0.31, "HSE06, relaxed": -0.04}, {"member": "In:Ga:Zn = 0:1:1, cooled at 10 K/ps", "note": "Over 32 of 32 sites, with a standard error of about 0.09.", "r²SCAN": -0.06, "HSE06": -0.32, "DD-PBE0": -0.83, "HISS": -0.63, "HSE06, relaxed": -0.34}], "agreement": {"margin": 0.12, "all methods": {"on_each_member's_sign": {"agree": 0, "disagree": 1, "too_close_to_tell": 4}, "on_each_pair's_order": {"agree": 7, "disagree": 0, "too_close_to_tell": 3}}, "HSE06 against r²SCAN": {"on_each_member's_sign": {"agree": 3, "disagree": 0, "too_close_to_tell": 2}, "on_each_pair's_order": {"agree": 7, "disagree": 0, "too_close_to_tell": 3}, "mean_difference": -0.212, "mean_absolute_difference_as_percent_of_the_mean_size": 63.5, "mean_absolute_difference_in_changes_between_members_as_percent_of_their_mean_size": 13.5}, "DD-PBE0 against r²SCAN": {"on_each_member's_sign": {"agree": 0, "disagree": 1, "too_close_to_tell": 4}, "on_each_pair's_order": {"agree": 7, "disagree": 0, "too_close_to_tell": 3}, "mean_difference": -0.584, "mean_absolute_difference_as_percent_of_the_mean_size": 174.9, "mean_absolute_difference_in_changes_between_members_as_percent_of_their_mean_size": 48.9}, "HISS against r²SCAN": {"on_each_member's_sign": {"agree": 0, "disagree": 1, "too_close_to_tell": 4}, "on_each_pair's_order": {"agree": 7, "disagree": 0, "too_close_to_tell": 3}, "mean_difference": -0.514, "mean_absolute_difference_as_percent_of_the_mean_size": 153.9, "mean_absolute_difference_in_changes_between_members_as_percent_of_their_mean_size": 16.3}, "HSE06, relaxed against r²SCAN": {"on_each_member's_sign": {"agree": 3, "disagree": 0, "too_close_to_tell": 2}, "on_each_pair's_order": {"agree": 7, "disagree": 0, "too_close_to_tell": 3}, "mean_difference": -0.242, "mean_absolute_difference_as_percent_of_the_mean_size": 72.5, "mean_absolute_difference_in_changes_between_members_as_percent_of_their_mean_size": 11.3}}}, {"quantity": "the mean over sites of the level (+2/0) from the conduction edge once each charge has made the most downhill of its lowest few hops, if any, in eV", "methods_and_checks": ["Plane-wave PAW DFT, in periodic amorphous cells of about 72 metal atoms that a learned potential quenched and r²SCAN relaxed. r²SCAN found the structures, and the hybrids are single points there. DD-PBE0 has 1/ε∞ of exact exchange, and HISS is a double range-separated hybrid. \"HSE06, relaxed\" is no single point, but has each structure converged again in HSE06. At each charge DFT relaxed starting structures about the site, and for a full shell that stayed there a learned potential proposed more. The lowest form at the site was taken, which needn't be the lowest in the cell. Where hops were searched, it then settled, step by step, into any lower minimum that it reaches with its electrons kept, either over less than 0.2 eV or, if that minimum is no hop away, by a way no higher than its lowest hop. Values are for the settled form unless they say otherwise. A vacancy lies at that O site of the perfect film which is left over when all O are matched to those by the least movement, so it can move while trapped electrons stay on some of the same metals. An ionised one often settles at another site, and its main level then includes that move. Annealing, which wasn't done, would let an ionised one find lower sites and the glass close up further about it, and so raise its levels. A formation energy has the Fermi level at the conduction edge, counts O from ½O₂ and H from ½H₂ at rest, and has Kumagai and Oba's correction for a charge's images. A level (q/q′) is the Fermi level at which those charges tie. Levels are counted from the same method's conduction edge in the perfect cell, with its atoms at rest, so a negative one is in the gap and a positive one in the band. A site that has no such form, as one that traps nothing, has no value. Two sites of a cell that give the same values, as where they lead to one form, count once. The methods share their sites, so they can agree on a difference that is only the sites' scatter, and the margin is only about one standard error of a difference. From each method's conduction edge, 29 levels lay on average 0.57 eV higher in r²SCAN than in the RPA with G₀W₀'s edge, and 0.40 higher in HSE06 (19 and 14% of G₀W₀'s gap). DD-PBE0's and HISS's differed from the RPA's by 2 and 5% of it (root mean squares), though their gaps are 17% wider. In a larger sample r²SCAN's offset from the RPA was about 60% greater in Ga₂O₃ than in In-rich films, and HSE06's 35% (from seven and eight levels), so both probably understate a fall in levels with Ga. Shallow forms may ionise in a larger cell, and are commonest in films with little Ga. We found no measured thermodynamic level or formation energy of this defect in an amorphous film, so those and their trends with composition are unchecked. In crystalline ZnO, each method makes the vacancy deep, with no stable +1 charge, as is observed. Its filled level's depth there was 32% (1.0 eV) less than its absorption peak's energy in HSE06, which misses our bar of 0.8 eV, and 9 to 11% less in DD-PBE0 and HISS. With no bar set, 53 neutral vacancies' filled levels in amorphous InGaZnO₄ were compared with the mean optical depths of states in two sorts of transistor, which were put down to vacancies only by comparison with DFT. On average HSE06's were 17 and 31% too shallow, DD-PBE0's 36 and 13% too deep, and HISS's within 15%. HSE06's gap of amorphous InGaZnO₄ is 21% under measured ones, and DD-PBE0's and HISS's are 8 to 9% over."], "members": [{"member": "In:Ga:Zn = 1:0:1, cooled at 10 K/ps", "note": "Over 21 of 28 sites, with a standard error of about 0.07. It leaves out the 3 at which r²SCAN traps nothing, and so is probably too deep for the film as a whole. At 5 of those 21 sites it rests on a form that is shallow in r²SCAN, with a filled level over the conduction edge or within 0.3 eV of it, and half or more of such forms ionised in a larger cell.", "r²SCAN": 0.64, "HSE06": 0.47, "DD-PBE0": 0.18, "HISS": 0.19, "HSE06, relaxed": 0.44}, {"member": "In:Ga:Zn = 5:1:6, cooled at 10 K/ps", "note": "Over 23 of 28 sites, with a standard error of about 0.07. It leaves out the 2 at which r²SCAN traps nothing, and so is probably too deep for the film as a whole. At 4 of those 23 sites it rests on a form that is shallow in r²SCAN, with a filled level over the conduction edge or within 0.3 eV of it, and half or more of such forms ionised in a larger cell.", "r²SCAN": 0.62, "HSE06": 0.44, "DD-PBE0": 0.12, "HISS": 0.17, "HSE06, relaxed": 0.41}, {"member": "In:Ga:Zn = 2:1:3, cooled at 10 K/ps", "note": "Over 26 of 28 sites, with a standard error of about 0.06. It leaves out the 1 at which r²SCAN traps nothing, and so is probably too deep for the film as a whole. At 6 of those 26 sites it rests on a form that is shallow in r²SCAN, with a filled level over the conduction edge or within 0.3 eV of it, and half or more of such forms ionised in a larger cell.", "r²SCAN": 0.72, "HSE06": 0.54, "DD-PBE0": 0.21, "HISS": 0.27, "HSE06, relaxed": 0.5}, {"member": "In:Ga:Zn = 1:1:2, cooled at 30 K/ps", "note": "Over 31 of 32 sites, with a standard error of about 0.06. At 1 of those 31 sites it rests on a form that is shallow in r²SCAN, with a filled level over the conduction edge or within 0.3 eV of it, and half or more of such forms ionised in a larger cell.", "r²SCAN": 0.29, "HSE06": 0.08, "DD-PBE0": -0.33, "HISS": -0.21, "HSE06, relaxed": 0.05}, {"member": "In:Ga:Zn = 0:1:1, cooled at 10 K/ps", "note": "Over 32 of 32 sites, with a standard error of about 0.07.", "r²SCAN": 0.11, "HSE06": -0.14, "DD-PBE0": -0.64, "HISS": -0.44, "HSE06, relaxed": -0.16}], "agreement": {"margin": 0.1, "all methods": {"on_each_member's_sign": {"agree": 3, "disagree": 2}, "on_each_pair's_order": {"agree": 7, "disagree": 0, "too_close_to_tell": 3}}, "HSE06 against r²SCAN": {"on_each_member's_sign": {"agree": 3, "disagree": 1, "too_close_to_tell": 1}, "on_each_pair's_order": {"agree": 7, "disagree": 0, "too_close_to_tell": 3}, "mean_difference": -0.198, "mean_absolute_difference_as_percent_of_the_mean_size": 41.6, "mean_absolute_difference_in_changes_between_members_as_percent_of_their_mean_size": 12.1}, "DD-PBE0 against r²SCAN": {"on_each_member's_sign": {"agree": 3, "disagree": 2}, "on_each_pair's_order": {"agree": 7, "disagree": 0, "too_close_to_tell": 3}, "mean_difference": -0.568, "mean_absolute_difference_as_percent_of_the_mean_size": 119.3, "mean_absolute_difference_in_changes_between_members_as_percent_of_their_mean_size": 44.6}, "HISS against r²SCAN": {"on_each_member's_sign": {"agree": 3, "disagree": 2}, "on_each_pair's_order": {"agree": 7, "disagree": 0, "too_close_to_tell": 3}, "mean_difference": -0.48, "mean_absolute_difference_as_percent_of_the_mean_size": 100.8, "mean_absolute_difference_in_changes_between_members_as_percent_of_their_mean_size": 15.9}, "HSE06, relaxed against r²SCAN": {"on_each_member's_sign": {"agree": 3, "disagree": 1, "too_close_to_tell": 1}, "on_each_pair's_order": {"agree": 7, "disagree": 0, "too_close_to_tell": 3}, "mean_difference": -0.228, "mean_absolute_difference_as_percent_of_the_mean_size": 47.9, "mean_absolute_difference_in_changes_between_members_as_percent_of_their_mean_size": 10.8}}}, {"quantity": "the mean over sites of the level (+2/0) from the conduction edge with both charges at the chosen site, before any settling elsewhere, in eV", "methods_and_checks": ["Plane-wave PAW DFT, in periodic amorphous cells of about 72 metal atoms that a learned potential quenched and r²SCAN relaxed. r²SCAN found the structures, and the hybrids are single points there. DD-PBE0 has 1/ε∞ of exact exchange, and HISS is a double range-separated hybrid. \"HSE06, relaxed\" is no single point, but has each structure converged again in HSE06. At each charge DFT relaxed starting structures about the site, and for a full shell that stayed there a learned potential proposed more. The lowest form at the site was taken, which needn't be the lowest in the cell. Where hops were searched, it then settled, step by step, into any lower minimum that it reaches with its electrons kept, either over less than 0.2 eV or, if that minimum is no hop away, by a way no higher than its lowest hop. Values are for the settled form unless they say otherwise. A vacancy lies at that O site of the perfect film which is left over when all O are matched to those by the least movement, so it can move while trapped electrons stay on some of the same metals. An ionised one often settles at another site, and its main level then includes that move. Annealing, which wasn't done, would let an ionised one find lower sites and the glass close up further about it, and so raise its levels. A formation energy has the Fermi level at the conduction edge, counts O from ½O₂ and H from ½H₂ at rest, and has Kumagai and Oba's correction for a charge's images. A level (q/q′) is the Fermi level at which those charges tie. Levels are counted from the same method's conduction edge in the perfect cell, with its atoms at rest, so a negative one is in the gap and a positive one in the band. A site that has no such form, as one that traps nothing, has no value. Two sites of a cell that give the same values, as where they lead to one form, count once. The methods share their sites, so they can agree on a difference that is only the sites' scatter, and the margin is only about one standard error of a difference. From each method's conduction edge, 29 levels lay on average 0.57 eV higher in r²SCAN than in the RPA with G₀W₀'s edge, and 0.40 higher in HSE06 (19 and 14% of G₀W₀'s gap). DD-PBE0's and HISS's differed from the RPA's by 2 and 5% of it (root mean squares), though their gaps are 17% wider. In a larger sample r²SCAN's offset from the RPA was about 60% greater in Ga₂O₃ than in In-rich films, and HSE06's 35% (from seven and eight levels), so both probably understate a fall in levels with Ga. Shallow forms may ionise in a larger cell, and are commonest in films with little Ga. We found no measured thermodynamic level or formation energy of this defect in an amorphous film, so those and their trends with composition are unchecked. In crystalline ZnO, each method makes the vacancy deep, with no stable +1 charge, as is observed. Its filled level's depth there was 32% (1.0 eV) less than its absorption peak's energy in HSE06, which misses our bar of 0.8 eV, and 9 to 11% less in DD-PBE0 and HISS. With no bar set, 53 neutral vacancies' filled levels in amorphous InGaZnO₄ were compared with the mean optical depths of states in two sorts of transistor, which were put down to vacancies only by comparison with DFT. On average HSE06's were 17 and 31% too shallow, DD-PBE0's 36 and 13% too deep, and HISS's within 15%. HSE06's gap of amorphous InGaZnO₄ is 21% under measured ones, and DD-PBE0's and HISS's are 8 to 9% over."], "members": [{"member": "In:Ga:Zn = 1:0:1, cooled at 10 K/ps", "note": "Over 23 of 28 sites, with a standard error of about 0.06. It leaves out the 3 at which r²SCAN traps nothing, and so is probably too deep for the film as a whole. At 5 of those 23 sites it rests on a form that is shallow in r²SCAN, with a filled level over the conduction edge or within 0.3 eV of it, and half or more of such forms ionised in a larger cell.", "r²SCAN": 0.32, "HSE06": 0.13, "DD-PBE0": -0.16, "HISS": -0.18, "HSE06, relaxed": 0.1}, {"member": "In:Ga:Zn = 5:1:6, cooled at 10 K/ps", "note": "Over 24 of 28 sites, with a standard error of about 0.06. It leaves out the 2 at which r²SCAN traps nothing, and so is probably too deep for the film as a whole. At 4 of those 24 sites it rests on a form that is shallow in r²SCAN, with a filled level over the conduction edge or within 0.3 eV of it, and half or more of such forms ionised in a larger cell.", "r²SCAN": 0.3, "HSE06": 0.09, "DD-PBE0": -0.23, "HISS": -0.23, "HSE06, relaxed": 0.06}, {"member": "In:Ga:Zn = 2:1:3, cooled at 10 K/ps", "note": "Over 25 of 28 sites, with a standard error of about 0.06. It leaves out the 1 at which r²SCAN traps nothing, and so is probably too deep for the film as a whole. At 6 of those 25 sites it rests on a form that is shallow in r²SCAN, with a filled level over the conduction edge or within 0.3 eV of it, and half or more of such forms ionised in a larger cell.", "r²SCAN": 0.25, "HSE06": 0.05, "DD-PBE0": -0.28, "HISS": -0.24, "HSE06, relaxed": 0.02}, {"member": "In:Ga:Zn = 1:1:2, cooled at 30 K/ps", "note": "Over 29 of 32 sites, with a standard error of about 0.05. At 1 of those 29 sites it rests on a form that is shallow in r²SCAN, with a filled level over the conduction edge or within 0.3 eV of it, and half or more of such forms ionised in a larger cell.", "r²SCAN": 0.09, "HSE06": -0.12, "DD-PBE0": -0.53, "HISS": -0.42, "HSE06, relaxed": -0.15}, {"member": "In:Ga:Zn = 0:1:1, cooled at 10 K/ps", "note": "Over 31 of 32 sites, with a standard error of about 0.07.", "r²SCAN": -0.38, "HSE06": -0.65, "DD-PBE0": -1.16, "HISS": -0.97, "HSE06, relaxed": -0.66}], "agreement": {"margin": 0.1, "all methods": {"on_each_member's_sign": {"agree": 1, "disagree": 3, "too_close_to_tell": 1}, "on_each_pair's_order": {"agree": 7, "disagree": 0, "too_close_to_tell": 3}}, "HSE06 against r²SCAN": {"on_each_member's_sign": {"agree": 2, "disagree": 0, "too_close_to_tell": 3}, "on_each_pair's_order": {"agree": 7, "disagree": 0, "too_close_to_tell": 3}, "mean_difference": -0.216, "mean_absolute_difference_as_percent_of_the_mean_size": 80.6, "mean_absolute_difference_in_changes_between_members_as_percent_of_their_mean_size": 10.6}, "DD-PBE0 against r²SCAN": {"on_each_member's_sign": {"agree": 1, "disagree": 3, "too_close_to_tell": 1}, "on_each_pair's_order": {"agree": 7, "disagree": 0, "too_close_to_tell": 3}, "mean_difference": -0.588, "mean_absolute_difference_as_percent_of_the_mean_size": 219.4, "mean_absolute_difference_in_changes_between_members_as_percent_of_their_mean_size": 42.9}, "HISS against r²SCAN": {"on_each_member's_sign": {"agree": 1, "disagree": 3, "too_close_to_tell": 1}, "on_each_pair's_order": {"agree": 7, "disagree": 0, "too_close_to_tell": 3}, "mean_difference": -0.524, "mean_absolute_difference_as_percent_of_the_mean_size": 195.5, "mean_absolute_difference_in_changes_between_members_as_percent_of_their_mean_size": 14.3}, "HSE06, relaxed against r²SCAN": {"on_each_member's_sign": {"agree": 1, "disagree": 0, "too_close_to_tell": 4}, "on_each_pair's_order": {"agree": 7, "disagree": 0, "too_close_to_tell": 3}, "mean_difference": -0.242, "mean_absolute_difference_as_percent_of_the_mean_size": 90.3, "mean_absolute_difference_in_changes_between_members_as_percent_of_their_mean_size": 8.1}}}, {"quantity": "the mean over sites of the formation energy at charge +2, in eV", "methods_and_checks": ["Plane-wave PAW DFT, in periodic amorphous cells of about 72 metal atoms that a learned potential quenched and r²SCAN relaxed. r²SCAN found the structures, and the hybrids are single points there. DD-PBE0 has 1/ε∞ of exact exchange, and HISS is a double range-separated hybrid. \"HSE06, relaxed\" is no single point, but has each structure converged again in HSE06. At each charge DFT relaxed starting structures about the site, and for a full shell that stayed there a learned potential proposed more. The lowest form at the site was taken, which needn't be the lowest in the cell. Where hops were searched, it then settled, step by step, into any lower minimum that it reaches with its electrons kept, either over less than 0.2 eV or, if that minimum is no hop away, by a way no higher than its lowest hop. Values are for the settled form unless they say otherwise. A vacancy lies at that O site of the perfect film which is left over when all O are matched to those by the least movement, so it can move while trapped electrons stay on some of the same metals. An ionised one often settles at another site, and its main level then includes that move. Annealing, which wasn't done, would let an ionised one find lower sites and the glass close up further about it, and so raise its levels. A formation energy has the Fermi level at the conduction edge, counts O from ½O₂ and H from ½H₂ at rest, and has Kumagai and Oba's correction for a charge's images. A level (q/q′) is the Fermi level at which those charges tie. Levels are counted from the same method's conduction edge in the perfect cell, with its atoms at rest, so a negative one is in the gap and a positive one in the band. A site that has no such form, as one that traps nothing, has no value. Two sites of a cell that give the same values, as where they lead to one form, count once. The methods share their sites, so they can agree on a difference that is only the sites' scatter, and the margin is only about one standard error of a difference. From each method's conduction edge, 29 levels lay on average 0.57 eV higher in r²SCAN than in the RPA with G₀W₀'s edge, and 0.40 higher in HSE06 (19 and 14% of G₀W₀'s gap). DD-PBE0's and HISS's differed from the RPA's by 2 and 5% of it (root mean squares), though their gaps are 17% wider. In a larger sample r²SCAN's offset from the RPA was about 60% greater in Ga₂O₃ than in In-rich films, and HSE06's 35% (from seven and eight levels), so both probably understate a fall in levels with Ga. Shallow forms may ionise in a larger cell, and are commonest in films with little Ga. We found no measured thermodynamic level or formation energy of this defect in an amorphous film, so those and their trends with composition are unchecked. In crystalline ZnO, each method makes the vacancy deep, with no stable +1 charge, as is observed. Its filled level's depth there was 32% (1.0 eV) less than its absorption peak's energy in HSE06, which misses our bar of 0.8 eV, and 9 to 11% less in DD-PBE0 and HISS. With no bar set, 53 neutral vacancies' filled levels in amorphous InGaZnO₄ were compared with the mean optical depths of states in two sorts of transistor, which were put down to vacancies only by comparison with DFT. On average HSE06's were 17 and 31% too shallow, DD-PBE0's 36 and 13% too deep, and HISS's within 15%. HSE06's gap of amorphous InGaZnO₄ is 21% under measured ones, and DD-PBE0's and HISS's are 8 to 9% over."], "members": [{"member": "In:Ga:Zn = 1:0:1, cooled at 10 K/ps", "note": "Over 27 of 28 sites, with a standard error of about 0.13.", "r²SCAN": 2.35, "HSE06": 2.47, "DD-PBE0": 3.07, "HISS": 3.52, "HSE06, relaxed": 2.53}, {"member": "In:Ga:Zn = 5:1:6, cooled at 10 K/ps", "note": "Over 27 of 28 sites, with a standard error of about 0.12.", "r²SCAN": 2.54, "HSE06": 2.73, "DD-PBE0": 3.41, "HISS": 3.79, "HSE06, relaxed": 2.8}, {"member": "In:Ga:Zn = 2:1:3, cooled at 10 K/ps", "note": "Over 27 of 28 sites, with a standard error of about 0.15.", "r²SCAN": 2.63, "HSE06": 2.8, "DD-PBE0": 3.51, "HISS": 3.84, "HSE06, relaxed": 2.86}, {"member": "In:Ga:Zn = 1:1:2, cooled at 30 K/ps", "note": "Over 31 of 32 sites, with a standard error of about 0.11.", "r²SCAN": 3.25, "HSE06": 3.52, "DD-PBE0": 4.4, "HISS": 4.58, "HSE06, relaxed": 3.58}, {"member": "In:Ga:Zn = 0:1:1, cooled at 10 K/ps", "note": "Over 32 of 32 sites, with a standard error of about 0.18.", "r²SCAN": 4.03, "HSE06": 4.42, "DD-PBE0": 5.54, "HISS": 5.46, "HSE06, relaxed": 4.45}], "agreement": {"margin": 0.25, "all methods": {"on_each_member's_sign": {"agree": 5, "disagree": 0}, "on_each_pair's_order": {"agree": 8, "disagree": 0, "too_close_to_tell": 2}}, "HSE06 against r²SCAN": {"on_each_member's_sign": {"agree": 5, "disagree": 0}, "on_each_pair's_order": {"agree": 8, "disagree": 0, "too_close_to_tell": 2}, "mean_difference": 0.228, "mean_absolute_difference_as_percent_of_the_mean_size": 7.7, "mean_absolute_difference_in_changes_between_members_as_percent_of_their_mean_size": 15.7}, "DD-PBE0 against r²SCAN": {"on_each_member's_sign": {"agree": 5, "disagree": 0}, "on_each_pair's_order": {"agree": 8, "disagree": 0, "too_close_to_tell": 2}, "mean_difference": 1.03, "mean_absolute_difference_as_percent_of_the_mean_size": 34.7, "mean_absolute_difference_in_changes_between_members_as_percent_of_their_mean_size": 45.7}, "HISS against r²SCAN": {"on_each_member's_sign": {"agree": 5, "disagree": 0}, "on_each_pair's_order": {"agree": 8, "disagree": 0, "too_close_to_tell": 2}, "mean_difference": 1.28, "mean_absolute_difference_as_percent_of_the_mean_size": 43.2, "mean_absolute_difference_in_changes_between_members_as_percent_of_their_mean_size": 15.7}, "HSE06, relaxed against r²SCAN": {"on_each_member's_sign": {"agree": 5, "disagree": 0}, "on_each_pair's_order": {"agree": 8, "disagree": 0, "too_close_to_tell": 2}, "mean_difference": 0.284, "mean_absolute_difference_as_percent_of_the_mean_size": 9.6, "mean_absolute_difference_in_changes_between_members_as_percent_of_their_mean_size": 14.3}}}, {"quantity": "the mean over sites of the formation energy at charge 0, in eV", "methods_and_checks": ["Plane-wave PAW DFT, in periodic amorphous cells of about 72 metal atoms that a learned potential quenched and r²SCAN relaxed. r²SCAN found the structures, and the hybrids are single points there. DD-PBE0 has 1/ε∞ of exact exchange, and HISS is a double range-separated hybrid. \"HSE06, relaxed\" is no single point, but has each structure converged again in HSE06. At each charge DFT relaxed starting structures about the site, and for a full shell that stayed there a learned potential proposed more. The lowest form at the site was taken, which needn't be the lowest in the cell. Where hops were searched, it then settled, step by step, into any lower minimum that it reaches with its electrons kept, either over less than 0.2 eV or, if that minimum is no hop away, by a way no higher than its lowest hop. Values are for the settled form unless they say otherwise. A vacancy lies at that O site of the perfect film which is left over when all O are matched to those by the least movement, so it can move while trapped electrons stay on some of the same metals. An ionised one often settles at another site, and its main level then includes that move. Annealing, which wasn't done, would let an ionised one find lower sites and the glass close up further about it, and so raise its levels. A formation energy has the Fermi level at the conduction edge, counts O from ½O₂ and H from ½H₂ at rest, and has Kumagai and Oba's correction for a charge's images. A level (q/q′) is the Fermi level at which those charges tie. Levels are counted from the same method's conduction edge in the perfect cell, with its atoms at rest, so a negative one is in the gap and a positive one in the band. A site that has no such form, as one that traps nothing, has no value. Two sites of a cell that give the same values, as where they lead to one form, count once. The methods share their sites, so they can agree on a difference that is only the sites' scatter, and the margin is only about one standard error of a difference. From each method's conduction edge, 29 levels lay on average 0.57 eV higher in r²SCAN than in the RPA with G₀W₀'s edge, and 0.40 higher in HSE06 (19 and 14% of G₀W₀'s gap). DD-PBE0's and HISS's differed from the RPA's by 2 and 5% of it (root mean squares), though their gaps are 17% wider. In a larger sample r²SCAN's offset from the RPA was about 60% greater in Ga₂O₃ than in In-rich films, and HSE06's 35% (from seven and eight levels), so both probably understate a fall in levels with Ga. Shallow forms may ionise in a larger cell, and are commonest in films with little Ga. We found no measured thermodynamic level or formation energy of this defect in an amorphous film, so those and their trends with composition are unchecked. In crystalline ZnO, each method makes the vacancy deep, with no stable +1 charge, as is observed. Its filled level's depth there was 32% (1.0 eV) less than its absorption peak's energy in HSE06, which misses our bar of 0.8 eV, and 9 to 11% less in DD-PBE0 and HISS. With no bar set, 53 neutral vacancies' filled levels in amorphous InGaZnO₄ were compared with the mean optical depths of states in two sorts of transistor, which were put down to vacancies only by comparison with DFT. On average HSE06's were 17 and 31% too shallow, DD-PBE0's 36 and 13% too deep, and HISS's within 15%. HSE06's gap of amorphous InGaZnO₄ is 21% under measured ones, and DD-PBE0's and HISS's are 8 to 9% over."], "members": [{"member": "In:Ga:Zn = 1:0:1, cooled at 10 K/ps", "note": "Over 24 of 28 sites, with a standard error of about 0.08. At 6 of those 24 sites it rests on a form that is shallow in r²SCAN, with a filled level over the conduction edge or within 0.3 eV of it, and half or more of such forms ionised in a larger cell.", "r²SCAN": 3.36, "HSE06": 3.14, "DD-PBE0": 3.15, "HISS": 3.61, "HSE06, relaxed": 3.13}, {"member": "In:Ga:Zn = 5:1:6, cooled at 10 K/ps", "note": "Over 26 of 28 sites, with a standard error of about 0.08. At 4 of those 26 sites it rests on a form that is shallow in r²SCAN, with a filled level over the conduction edge or within 0.3 eV of it, and half or more of such forms ionised in a larger cell.", "r²SCAN": 3.38, "HSE06": 3.16, "DD-PBE0": 3.19, "HISS": 3.6, "HSE06, relaxed": 3.16}, {"member": "In:Ga:Zn = 2:1:3, cooled at 10 K/ps", "note": "Over 27 of 28 sites, with a standard error of about 0.08. At 7 of those 27 sites it rests on a form that is shallow in r²SCAN, with a filled level over the conduction edge or within 0.3 eV of it, and half or more of such forms ionised in a larger cell.", "r²SCAN": 3.63, "HSE06": 3.41, "DD-PBE0": 3.45, "HISS": 3.86, "HSE06, relaxed": 3.4}, {"member": "In:Ga:Zn = 1:1:2, cooled at 30 K/ps", "note": "Over 31 of 32 sites, with a standard error of about 0.07. At 1 of those 31 sites it rests on a form that is shallow in r²SCAN, with a filled level over the conduction edge or within 0.3 eV of it, and half or more of such forms ionised in a larger cell.", "r²SCAN": 3.64, "HSE06": 3.48, "DD-PBE0": 3.56, "HISS": 3.95, "HSE06, relaxed": 3.48}, {"member": "In:Ga:Zn = 0:1:1, cooled at 10 K/ps", "note": "Over 32 of 32 sites, with a standard error of about 0.06.", "r²SCAN": 3.92, "HSE06": 3.77, "DD-PBE0": 3.89, "HISS": 4.2, "HSE06, relaxed": 3.77}], "agreement": {"margin": 0.12, "all methods": {"on_each_member's_sign": {"agree": 5, "disagree": 0}, "on_each_pair's_order": {"agree": 8, "disagree": 0, "too_close_to_tell": 2}}, "HSE06 against r²SCAN": {"on_each_member's_sign": {"agree": 5, "disagree": 0}, "on_each_pair's_order": {"agree": 8, "disagree": 0, "too_close_to_tell": 2}, "mean_difference": -0.194, "mean_absolute_difference_as_percent_of_the_mean_size": 5.4, "mean_absolute_difference_in_changes_between_members_as_percent_of_their_mean_size": 14.5}, "DD-PBE0 against r²SCAN": {"on_each_member's_sign": {"agree": 5, "disagree": 0}, "on_each_pair's_order": {"agree": 8, "disagree": 0, "too_close_to_tell": 2}, "mean_difference": -0.138, "mean_absolute_difference_as_percent_of_the_mean_size": 3.8, "mean_absolute_difference_in_changes_between_members_as_percent_of_their_mean_size": 34.1}, "HISS against r²SCAN": {"on_each_member's_sign": {"agree": 5, "disagree": 0}, "on_each_pair's_order": {"agree": 8, "disagree": 0, "too_close_to_tell": 2}, "mean_difference": 0.258, "mean_absolute_difference_as_percent_of_the_mean_size": 7.2, "mean_absolute_difference_in_changes_between_members_as_percent_of_their_mean_size": 16.7}, "HSE06, relaxed against r²SCAN": {"on_each_member's_sign": {"agree": 5, "disagree": 0}, "on_each_pair's_order": {"agree": 8, "disagree": 0, "too_close_to_tell": 2}, "mean_difference": -0.198, "mean_absolute_difference_as_percent_of_the_mean_size": 5.5, "mean_absolute_difference_in_changes_between_members_as_percent_of_their_mean_size": 16.7}}}, {"quantity": "the mean over sites of the trapped electrons' Kohn–Sham level, where it's the highest filled one, at charge 0, from the conduction edge, in eV", "methods_and_checks": ["Plane-wave PAW DFT, in periodic amorphous cells of about 72 metal atoms that a learned potential quenched and r²SCAN relaxed. r²SCAN found the structures, and the hybrids are single points there. DD-PBE0 has 1/ε∞ of exact exchange, and HISS is a double range-separated hybrid. \"HSE06, relaxed\" is no single point, but has each structure converged again in HSE06. At each charge DFT relaxed starting structures about the site, and for a full shell that stayed there a learned potential proposed more. The lowest form at the site was taken, which needn't be the lowest in the cell. Where hops were searched, it then settled, step by step, into any lower minimum that it reaches with its electrons kept, either over less than 0.2 eV or, if that minimum is no hop away, by a way no higher than its lowest hop. Values are for the settled form unless they say otherwise. A vacancy lies at that O site of the perfect film which is left over when all O are matched to those by the least movement, so it can move while trapped electrons stay on some of the same metals. An ionised one often settles at another site, and its main level then includes that move. Annealing, which wasn't done, would let an ionised one find lower sites and the glass close up further about it, and so raise its levels. A formation energy has the Fermi level at the conduction edge, counts O from ½O₂ and H from ½H₂ at rest, and has Kumagai and Oba's correction for a charge's images. A level (q/q′) is the Fermi level at which those charges tie. Levels are counted from the same method's conduction edge in the perfect cell, with its atoms at rest, so a negative one is in the gap and a positive one in the band. A site that has no such form, as one that traps nothing, has no value. Two sites of a cell that give the same values, as where they lead to one form, count once. The methods share their sites, so they can agree on a difference that is only the sites' scatter, and the margin is only about one standard error of a difference. From each method's conduction edge, 29 levels lay on average 0.57 eV higher in r²SCAN than in the RPA with G₀W₀'s edge, and 0.40 higher in HSE06 (19 and 14% of G₀W₀'s gap). DD-PBE0's and HISS's differed from the RPA's by 2 and 5% of it (root mean squares), though their gaps are 17% wider. In a larger sample r²SCAN's offset from the RPA was about 60% greater in Ga₂O₃ than in In-rich films, and HSE06's 35% (from seven and eight levels), so both probably understate a fall in levels with Ga. Shallow forms may ionise in a larger cell, and are commonest in films with little Ga. We found no measured thermodynamic level or formation energy of this defect in an amorphous film, so those and their trends with composition are unchecked. In crystalline ZnO, each method makes the vacancy deep, with no stable +1 charge, as is observed. Its filled level's depth there was 32% (1.0 eV) less than its absorption peak's energy in HSE06, which misses our bar of 0.8 eV, and 9 to 11% less in DD-PBE0 and HISS. With no bar set, 53 neutral vacancies' filled levels in amorphous InGaZnO₄ were compared with the mean optical depths of states in two sorts of transistor, which were put down to vacancies only by comparison with DFT. On average HSE06's were 17 and 31% too shallow, DD-PBE0's 36 and 13% too deep, and HISS's within 15%. HSE06's gap of amorphous InGaZnO₄ is 21% under measured ones, and DD-PBE0's and HISS's are 8 to 9% over."], "members": [{"member": "In:Ga:Zn = 1:0:1, cooled at 10 K/ps", "note": "Over 23 of 28 sites, with a standard error of about 0.07. It leaves out any site whose level is buried in the valence band in one of these methods, and so may be too shallow. At 6 of those 23 sites it rests on a form that is shallow in r²SCAN, with a filled level over the conduction edge or within 0.3 eV of it, and half or more of such forms ionised in a larger cell.", "r²SCAN": -0.39, "HSE06": -0.92, "DD-PBE0": -1.55, "HISS": -1.38, "HSE06, relaxed": -1.03}, {"member": "In:Ga:Zn = 5:1:6, cooled at 10 K/ps", "note": "Over 25 of 28 sites, with a standard error of about 0.07. It leaves out any site whose level is buried in the valence band in one of these methods, and so may be too shallow. At 4 of those 25 sites it rests on a form that is shallow in r²SCAN, with a filled level over the conduction edge or within 0.3 eV of it, and half or more of such forms ionised in a larger cell.", "r²SCAN": -0.46, "HSE06": -1.02, "DD-PBE0": -1.71, "HISS": -1.51, "HSE06, relaxed": -1.12}, {"member": "In:Ga:Zn = 2:1:3, cooled at 10 K/ps", "note": "Over 27 of 28 sites, with a standard error of about 0.07. It leaves out any site whose level is buried in the valence band in one of these methods, and so may be too shallow. At 7 of those 27 sites it rests on a form that is shallow in r²SCAN, with a filled level over the conduction edge or within 0.3 eV of it, and half or more of such forms ionised in a larger cell.", "r²SCAN": -0.49, "HSE06": -1.04, "DD-PBE0": -1.75, "HISS": -1.51, "HSE06, relaxed": -1.13}, {"member": "In:Ga:Zn = 1:1:2, cooled at 30 K/ps", "note": "Over 30 of 32 sites, with a standard error of about 0.06. It leaves out any site whose level is buried in the valence band in one of these methods, and so may be too shallow. At 1 of those 30 sites it rests on a form that is shallow in r²SCAN, with a filled level over the conduction edge or within 0.3 eV of it, and half or more of such forms ionised in a larger cell.", "r²SCAN": -0.83, "HSE06": -1.49, "DD-PBE0": -2.38, "HISS": -2.04, "HSE06, relaxed": -1.53}, {"member": "In:Ga:Zn = 0:1:1, cooled at 10 K/ps", "note": "Over 26 of 32 sites, with a standard error of about 0.07. It leaves out any site whose level is buried in the valence band in one of these methods, and so may be too shallow.", "r²SCAN": -1.39, "HSE06": -2.17, "DD-PBE0": -3.29, "HISS": -2.79, "HSE06, relaxed": -2.15}], "agreement": {"margin": 0.11, "all methods": {"on_each_member's_sign": {"agree": 5, "disagree": 0}, "on_each_pair's_order": {"agree": 7, "disagree": 0, "too_close_to_tell": 3}}, "HSE06 against r²SCAN": {"on_each_member's_sign": {"agree": 5, "disagree": 0}, "on_each_pair's_order": {"agree": 7, "disagree": 0, "too_close_to_tell": 3}, "mean_difference": -0.616, "mean_absolute_difference_as_percent_of_the_mean_size": 86.5, "mean_absolute_difference_in_changes_between_members_as_percent_of_their_mean_size": 25.7}, "DD-PBE0 against r²SCAN": {"on_each_member's_sign": {"agree": 5, "disagree": 0}, "on_each_pair's_order": {"agree": 7, "disagree": 0, "too_close_to_tell": 3}, "mean_difference": -1.42, "mean_absolute_difference_as_percent_of_the_mean_size": 200.0, "mean_absolute_difference_in_changes_between_members_as_percent_of_their_mean_size": 75.1}, "HISS against r²SCAN": {"on_each_member's_sign": {"agree": 5, "disagree": 0}, "on_each_pair's_order": {"agree": 7, "disagree": 0, "too_close_to_tell": 3}, "mean_difference": -1.13, "mean_absolute_difference_as_percent_of_the_mean_size": 159.3, "mean_absolute_difference_in_changes_between_members_as_percent_of_their_mean_size": 42.6}, "HSE06, relaxed against r²SCAN": {"on_each_member's_sign": {"agree": 5, "disagree": 0}, "on_each_pair's_order": {"agree": 7, "disagree": 0, "too_close_to_tell": 3}, "mean_difference": -0.68, "mean_absolute_difference_as_percent_of_the_mean_size": 95.5, "mean_absolute_difference_in_changes_between_members_as_percent_of_their_mean_size": 12.7}}}, {"quantity": "the mean over sites of the barrier of the lowest hop found at charge +2 (the vacancy moves), in eV", "methods_and_checks": ["Plane-wave PAW DFT, in periodic amorphous cells of about 72 metal atoms that a learned potential quenched and r²SCAN relaxed. r²SCAN found the structures, and the hybrids are single points there. DD-PBE0 has 1/ε∞ of exact exchange, and HISS is a double range-separated hybrid. \"HSE06, relaxed\" is no single point, but has each structure converged again in HSE06. At each charge DFT relaxed starting structures about the site, and for a full shell that stayed there a learned potential proposed more. The lowest form at the site was taken, which needn't be the lowest in the cell. Where hops were searched, it then settled, step by step, into any lower minimum that it reaches with its electrons kept, either over less than 0.2 eV or, if that minimum is no hop away, by a way no higher than its lowest hop. Values are for the settled form unless they say otherwise. A vacancy lies at that O site of the perfect film which is left over when all O are matched to those by the least movement, so it can move while trapped electrons stay on some of the same metals. An ionised one often settles at another site, and its main level then includes that move. Annealing, which wasn't done, would let an ionised one find lower sites and the glass close up further about it, and so raise its levels. A hop moves an O or H by over 1.5 Å to another site, or changes what an H is bonded to. It keeps any trapped electrons at every minimum and saddle on its way, and in r²SCAN has a barrier back of at least 0.15 eV. Its barrier is r²SCAN's highest saddle over the start, with no zero-point energy or correction for images. Where it has several, those within 0.1 eV of that one were tested too, and some lower ones, as where its prefactor is large. Its rate adds the waiting time over any of them that lengthens the wait by a quarter or more in some method. An untested one may still be the slowest. A rate is along that one way, and counts no time in any minimum but the start. A hop's end may fall further. A single hop may be undone, so these aren't the activation energies of diffusion. A hop is a site's lowest of its sort in r²SCAN, even where the defect would sooner ionise. A site has no value where none of that sort was converged, and may have none where its search suggests a lower one, so those that have one needn't be typical. Nor has it one in a method in which the hop is shallow, with a filled level at its start or a counted saddle over the conduction edge or within 0.3 eV of it. Two sites of a cell that give the same values, as where they lead to one form, count once. The methods share their sites, so they can agree on a difference that is only the sites' scatter, and the margin is only about one standard error of a difference. Against the RPA at the same structures, 36 barriers of defects with H were on average 12% lower in r²SCAN, and 7 to 8% in HSE06 and DD-PBE0, while HISS's scattered by 12%. For 24 of bare vacancies, the root mean square difference was 5% in HSE06 and DD-PBE0, 10% in r²SCAN and 14% in HISS. Converged again in cells eight times as large, in r²SCAN at the lower cutoff, 61 barriers moved by 0.10 eV (root mean square; 12% of their mean), and most where the defect rearranges the film widely. Nine more had saddles whose filled level lay over r²SCAN's conduction edge or within 0.3 eV of it, and at least four of those ionised. Even with their electrons kept at the defect, the nine fell by 25% on average (17% in HSE06 at those structures), and two by over 75%. We found no measured barrier or rate that is known to be this defect's, so these values are unchecked. Models of films' anneals and transistors' drift that were built on like calculations have missed their tests against measurements."], "members": [{"member": "In:Ga:Zn = 1:0:1, cooled at 10 K/ps", "note": "Over 24 of 28 sites, with a standard error of about 0.06.", "r²SCAN": 0.5, "HSE06": 0.54, "DD-PBE0": 0.54, "HISS": 0.58, "HSE06, relaxed": 0.54}, {"member": "In:Ga:Zn = 5:1:6, cooled at 10 K/ps", "note": "Over 27 of 28 sites, with a standard error of about 0.04.", "r²SCAN": 0.45, "HSE06": 0.49, "DD-PBE0": 0.49, "HISS": 0.55, "HSE06, relaxed": 0.49}, {"member": "In:Ga:Zn = 2:1:3, cooled at 10 K/ps", "note": "Over 27 of 28 sites, with a standard error of about 0.06.", "r²SCAN": 0.54, "HSE06": 0.57, "DD-PBE0": 0.57, "HISS": 0.61, "HSE06, relaxed": 0.57}, {"member": "In:Ga:Zn = 1:1:2, cooled at 30 K/ps", "note": "Over 30 of 32 sites, with a standard error of about 0.06.", "r²SCAN": 0.64, "HSE06": 0.66, "DD-PBE0": 0.68, "HISS": 0.73, "HSE06, relaxed": 0.66}, {"member": "In:Ga:Zn = 0:1:1, cooled at 10 K/ps", "note": "Over 32 of 32 sites, with a standard error of about 0.08.", "r²SCAN": 0.77, "HSE06": 0.79, "DD-PBE0": 0.81, "HISS": 0.85, "HSE06, relaxed": 0.79}], "agreement": {"margin": 0.11, "all methods": {"on_each_member's_sign": {"agree": 5, "disagree": 0}, "on_each_pair's_order": {"agree": 6, "disagree": 0, "too_close_to_tell": 4}}, "HSE06 against r²SCAN": {"on_each_member's_sign": {"agree": 5, "disagree": 0}, "on_each_pair's_order": {"agree": 6, "disagree": 0, "too_close_to_tell": 4}, "mean_difference": 0.03, "mean_absolute_difference_as_percent_of_the_mean_size": 5.2, "mean_absolute_difference_in_changes_between_members_as_percent_of_their_mean_size": 7.7}, "DD-PBE0 against r²SCAN": {"on_each_member's_sign": {"agree": 5, "disagree": 0}, "on_each_pair's_order": {"agree": 6, "disagree": 0, "too_close_to_tell": 4}, "mean_difference": 0.038, "mean_absolute_difference_as_percent_of_the_mean_size": 6.6, "mean_absolute_difference_in_changes_between_members_as_percent_of_their_mean_size": 2.6}, "HISS against r²SCAN": {"on_each_member's_sign": {"agree": 5, "disagree": 0}, "on_each_pair's_order": {"agree": 6, "disagree": 0, "too_close_to_tell": 4}, "mean_difference": 0.084, "mean_absolute_difference_as_percent_of_the_mean_size": 14.5, "mean_absolute_difference_in_changes_between_members_as_percent_of_their_mean_size": 9.0}, "HSE06, relaxed against r²SCAN": {"on_each_member's_sign": {"agree": 5, "disagree": 0}, "on_each_pair's_order": {"agree": 6, "disagree": 0, "too_close_to_tell": 4}, "mean_difference": 0.03, "mean_absolute_difference_as_percent_of_the_mean_size": 5.2, "mean_absolute_difference_in_changes_between_members_as_percent_of_their_mean_size": 7.7}}}, {"quantity": "the mean over sites of log10 of the rate per second of the lowest hop found at charge +2 (the vacancy moves), at 400 °C", "methods_and_checks": ["Plane-wave PAW DFT, in periodic amorphous cells of about 72 metal atoms that a learned potential quenched and r²SCAN relaxed. r²SCAN found the structures, and the hybrids are single points there. DD-PBE0 has 1/ε∞ of exact exchange, and HISS is a double range-separated hybrid. \"HSE06, relaxed\" is no single point, but has each structure converged again in HSE06. At each charge DFT relaxed starting structures about the site, and for a full shell that stayed there a learned potential proposed more. The lowest form at the site was taken, which needn't be the lowest in the cell. Where hops were searched, it then settled, step by step, into any lower minimum that it reaches with its electrons kept, either over less than 0.2 eV or, if that minimum is no hop away, by a way no higher than its lowest hop. Values are for the settled form unless they say otherwise. A vacancy lies at that O site of the perfect film which is left over when all O are matched to those by the least movement, so it can move while trapped electrons stay on some of the same metals. An ionised one often settles at another site, and its main level then includes that move. Annealing, which wasn't done, would let an ionised one find lower sites and the glass close up further about it, and so raise its levels. A hop moves an O or H by over 1.5 Å to another site, or changes what an H is bonded to. It keeps any trapped electrons at every minimum and saddle on its way, and in r²SCAN has a barrier back of at least 0.15 eV. Its barrier is r²SCAN's highest saddle over the start, with no zero-point energy or correction for images. Where it has several, those within 0.1 eV of that one were tested too, and some lower ones, as where its prefactor is large. Its rate adds the waiting time over any of them that lengthens the wait by a quarter or more in some method. An untested one may still be the slowest. A rate is along that one way, and counts no time in any minimum but the start. A hop's end may fall further. A single hop may be undone, so these aren't the activation energies of diffusion. A hop is a site's lowest of its sort in r²SCAN, even where the defect would sooner ionise. A site has no value where none of that sort was converged, and may have none where its search suggests a lower one, so those that have one needn't be typical. Nor has it one in a method in which the hop is shallow, with a filled level at its start or a counted saddle over the conduction edge or within 0.3 eV of it. Rates are from harmonic transition-state theory with quantum modes and no thermal expansion, times Skodje and Truhlar's tunnelling factor for a parabolic barrier. A prefactor is one saddle's rate divided by exp(−barrier/kT), so it includes the zero-point energy, which the barrier leaves out. Every method's rate has r²SCAN's prefactor, in which any other mode within 15 cm⁻¹ of zero counts as 15. Two sites of a cell that give the same values, as where they lead to one form, count once. The methods share their sites, so they can agree on a difference that is only the sites' scatter, and the margin is only about one standard error of a difference. Against the RPA at the same structures, 36 barriers of defects with H were on average 12% lower in r²SCAN, and 7 to 8% in HSE06 and DD-PBE0, while HISS's scattered by 12%. For 24 of bare vacancies, the root mean square difference was 5% in HSE06 and DD-PBE0, 10% in r²SCAN and 14% in HISS. Converged again in cells eight times as large, in r²SCAN at the lower cutoff, 61 barriers moved by 0.10 eV (root mean square; 12% of their mean), and most where the defect rearranges the film widely. Nine more had saddles whose filled level lay over r²SCAN's conduction edge or within 0.3 eV of it, and at least four of those ionised. Even with their electrons kept at the defect, the nine fell by 25% on average (17% in HSE06 at those structures), and two by over 75%. We found no measured barrier or rate that is known to be this defect's, so these values are unchecked. Models of films' anneals and transistors' drift that were built on like calculations have missed their tests against measurements."], "members": [{"member": "In:Ga:Zn = 1:0:1, cooled at 10 K/ps", "note": "Over 22 of 28 sites, with a standard error of about 0.36. At 3 of the 28 sites the hop is too fast for the theory in some method, and the mean takes its formula's rate all the same, up to kT/h.", "r²SCAN": 9.3, "HSE06": 9.0, "DD-PBE0": 9.0, "HISS": 8.7, "HSE06, relaxed": 9.0}, {"member": "In:Ga:Zn = 5:1:6, cooled at 10 K/ps", "note": "Over 27 of 28 sites, with a standard error of about 0.28. At 1 of the 28 sites the hop is too fast for the theory in some method, and the mean takes its formula's rate all the same, up to kT/h.", "r²SCAN": 9.5, "HSE06": 9.2, "DD-PBE0": 9.2, "HISS": 8.8, "HSE06, relaxed": 9.2}, {"member": "In:Ga:Zn = 2:1:3, cooled at 10 K/ps", "note": "Over 27 of 28 sites, with a standard error of about 0.41. At 1 of the 28 sites the hop is too fast for the theory in some method, and the mean takes its formula's rate all the same, up to kT/h.", "r²SCAN": 8.7, "HSE06": 8.5, "DD-PBE0": 8.4, "HISS": 8.2, "HSE06, relaxed": 8.4}, {"member": "In:Ga:Zn = 1:1:2, cooled at 30 K/ps", "note": "Over 30 of 32 sites, with a standard error of about 0.35. At 1 of the 32 sites the hop is too fast for the theory in some method, and the mean takes its formula's rate all the same, up to kT/h.", "r²SCAN": 8.3, "HSE06": 8.1, "DD-PBE0": 8.1, "HISS": 7.7, "HSE06, relaxed": 8.1}, {"member": "In:Ga:Zn = 0:1:1, cooled at 10 K/ps", "note": "Over 32 of 32 sites, with a standard error of about 0.53. At 1 of the 32 sites the hop is too fast for the theory in some method, and the mean takes its formula's rate all the same, up to kT/h.", "r²SCAN": 7.1, "HSE06": 7.0, "DD-PBE0": 6.8, "HISS": 6.5, "HSE06, relaxed": 7.0}], "agreement": {"margin": 0.74, "all methods": {"on_each_member's_sign": {"agree": 5, "disagree": 0}, "on_each_pair's_order": {"agree": 6, "disagree": 0, "too_close_to_tell": 4}}, "HSE06 against r²SCAN": {"on_each_member's_sign": {"agree": 5, "disagree": 0}, "on_each_pair's_order": {"agree": 6, "disagree": 0, "too_close_to_tell": 4}, "mean_difference": -0.22, "mean_absolute_difference_as_percent_of_the_mean_size": 2.6, "mean_absolute_difference_in_changes_between_members_as_percent_of_their_mean_size": 8.6}, "DD-PBE0 against r²SCAN": {"on_each_member's_sign": {"agree": 5, "disagree": 0}, "on_each_pair's_order": {"agree": 7, "disagree": 0, "too_close_to_tell": 3}, "mean_difference": -0.28, "mean_absolute_difference_as_percent_of_the_mean_size": 3.3, "mean_absolute_difference_in_changes_between_members_as_percent_of_their_mean_size": 3.4}, "HISS against r²SCAN": {"on_each_member's_sign": {"agree": 5, "disagree": 0}, "on_each_pair's_order": {"agree": 6, "disagree": 0, "too_close_to_tell": 4}, "mean_difference": -0.6, "mean_absolute_difference_as_percent_of_the_mean_size": 7.0, "mean_absolute_difference_in_changes_between_members_as_percent_of_their_mean_size": 6.9}, "HSE06, relaxed against r²SCAN": {"on_each_member's_sign": {"agree": 5, "disagree": 0}, "on_each_pair's_order": {"agree": 7, "disagree": 0, "too_close_to_tell": 3}, "mean_difference": -0.24, "mean_absolute_difference_as_percent_of_the_mean_size": 2.8, "mean_absolute_difference_in_changes_between_members_as_percent_of_their_mean_size": 8.6}}}, {"quantity": "the mean over sites of the barrier of the lowest hop found at charge 0 (the vacancy moves), in eV", "methods_and_checks": ["Plane-wave PAW DFT, in periodic amorphous cells of about 72 metal atoms that a learned potential quenched and r²SCAN relaxed. r²SCAN found the structures, and the hybrids are single points there. DD-PBE0 has 1/ε∞ of exact exchange, and HISS is a double range-separated hybrid. \"HSE06, relaxed\" is no single point, but has each structure converged again in HSE06. At each charge DFT relaxed starting structures about the site, and for a full shell that stayed there a learned potential proposed more. The lowest form at the site was taken, which needn't be the lowest in the cell. Where hops were searched, it then settled, step by step, into any lower minimum that it reaches with its electrons kept, either over less than 0.2 eV or, if that minimum is no hop away, by a way no higher than its lowest hop. Values are for the settled form unless they say otherwise. A vacancy lies at that O site of the perfect film which is left over when all O are matched to those by the least movement, so it can move while trapped electrons stay on some of the same metals. An ionised one often settles at another site, and its main level then includes that move. Annealing, which wasn't done, would let an ionised one find lower sites and the glass close up further about it, and so raise its levels. A hop moves an O or H by over 1.5 Å to another site, or changes what an H is bonded to. It keeps any trapped electrons at every minimum and saddle on its way, and in r²SCAN has a barrier back of at least 0.15 eV. Its barrier is r²SCAN's highest saddle over the start, with no zero-point energy or correction for images. Where it has several, those within 0.1 eV of that one were tested too, and some lower ones, as where its prefactor is large. Its rate adds the waiting time over any of them that lengthens the wait by a quarter or more in some method. An untested one may still be the slowest. A rate is along that one way, and counts no time in any minimum but the start. A hop's end may fall further. A single hop may be undone, so these aren't the activation energies of diffusion. A hop is a site's lowest of its sort in r²SCAN, even where the defect would sooner ionise. A site has no value where none of that sort was converged, and may have none where its search suggests a lower one, so those that have one needn't be typical. Nor has it one in a method in which the hop is shallow, with a filled level at its start or a counted saddle over the conduction edge or within 0.3 eV of it. Two sites of a cell that give the same values, as where they lead to one form, count once. The methods share their sites, so they can agree on a difference that is only the sites' scatter, and the margin is only about one standard error of a difference. Against the RPA at the same structures, 36 barriers of defects with H were on average 12% lower in r²SCAN, and 7 to 8% in HSE06 and DD-PBE0, while HISS's scattered by 12%. For 24 of bare vacancies, the root mean square difference was 5% in HSE06 and DD-PBE0, 10% in r²SCAN and 14% in HISS. Converged again in cells eight times as large, in r²SCAN at the lower cutoff, 61 barriers moved by 0.10 eV (root mean square; 12% of their mean), and most where the defect rearranges the film widely. Nine more had saddles whose filled level lay over r²SCAN's conduction edge or within 0.3 eV of it, and at least four of those ionised. Even with their electrons kept at the defect, the nine fell by 25% on average (17% in HSE06 at those structures), and two by over 75%. We found no measured barrier or rate that is known to be this defect's, so these values are unchecked. Models of films' anneals and transistors' drift that were built on like calculations have missed their tests against measurements."], "members": [{"member": "In:Ga:Zn = 1:0:1, cooled at 10 K/ps", "note": "Over 8 of 28 sites, with a standard error of about 0.14. In r²SCAN the defect would probably ionise first at 8 of them, and the hop is shallow at 7 of them, where a larger cell would probably lower its barrier.", "DD-PBE0": 1.89, "HISS": 2.07}, {"member": "In:Ga:Zn = 5:1:6, cooled at 10 K/ps", "note": "Over 13 of 28 sites, with a standard error of about 0.20. In r²SCAN the defect would probably ionise first at 13 of them, and the hop is shallow at 11 of them, where a larger cell would probably lower its barrier.", "DD-PBE0": 1.95}, {"member": "In:Ga:Zn = 2:1:3, cooled at 10 K/ps", "note": "Over 16 of 28 sites, with a standard error of about 0.15. In r²SCAN the defect would probably ionise first at 15 of them, and the hop is shallow at 12 of them, where a larger cell would probably lower its barrier.", "DD-PBE0": 1.6}, {"member": "In:Ga:Zn = 1:1:2, cooled at 30 K/ps", "note": "Over 26 of 32 sites, with a standard error of about 0.12. In r²SCAN the defect would probably ionise first at 23 of them, and the hop is shallow at 19 of them, where a larger cell would probably lower its barrier.", "DD-PBE0": 1.88}, {"member": "In:Ga:Zn = 0:1:1, cooled at 10 K/ps", "note": "Over 25 of 32 sites, with a standard error of about 0.12. In r²SCAN the defect would probably ionise first at 19 of them, and the hop is shallow at 6 of them, where a larger cell would probably lower its barrier.", "DD-PBE0": 1.91, "HISS": 2.07, "HSE06, relaxed": 1.8}], "agreement": {"margin": 0.28, "all methods": {"on_each_member's_sign": {"agree": 2, "disagree": 0}, "on_each_pair's_order": {"agree": 0, "disagree": 0, "too_close_to_tell": 1}}, "HISS against DD-PBE0": {"on_each_member's_sign": {"agree": 2, "disagree": 0}, "on_each_pair's_order": {"agree": 0, "disagree": 0, "too_close_to_tell": 1}, "mean_difference": 0.17, "mean_absolute_difference_as_percent_of_the_mean_size": 8.9, "mean_absolute_difference_in_changes_between_members_as_percent_of_their_mean_size": null}}}, {"quantity": "the mean over sites of log10 of the rate per second of the lowest hop found at charge 0 (the vacancy moves), at 400 °C", "methods_and_checks": ["Plane-wave PAW DFT, in periodic amorphous cells of about 72 metal atoms that a learned potential quenched and r²SCAN relaxed. r²SCAN found the structures, and the hybrids are single points there. DD-PBE0 has 1/ε∞ of exact exchange, and HISS is a double range-separated hybrid. \"HSE06, relaxed\" is no single point, but has each structure converged again in HSE06. At each charge DFT relaxed starting structures about the site, and for a full shell that stayed there a learned potential proposed more. The lowest form at the site was taken, which needn't be the lowest in the cell. Where hops were searched, it then settled, step by step, into any lower minimum that it reaches with its electrons kept, either over less than 0.2 eV or, if that minimum is no hop away, by a way no higher than its lowest hop. Values are for the settled form unless they say otherwise. A vacancy lies at that O site of the perfect film which is left over when all O are matched to those by the least movement, so it can move while trapped electrons stay on some of the same metals. An ionised one often settles at another site, and its main level then includes that move. Annealing, which wasn't done, would let an ionised one find lower sites and the glass close up further about it, and so raise its levels. A hop moves an O or H by over 1.5 Å to another site, or changes what an H is bonded to. It keeps any trapped electrons at every minimum and saddle on its way, and in r²SCAN has a barrier back of at least 0.15 eV. Its barrier is r²SCAN's highest saddle over the start, with no zero-point energy or correction for images. Where it has several, those within 0.1 eV of that one were tested too, and some lower ones, as where its prefactor is large. Its rate adds the waiting time over any of them that lengthens the wait by a quarter or more in some method. An untested one may still be the slowest. A rate is along that one way, and counts no time in any minimum but the start. A hop's end may fall further. A single hop may be undone, so these aren't the activation energies of diffusion. A hop is a site's lowest of its sort in r²SCAN, even where the defect would sooner ionise. A site has no value where none of that sort was converged, and may have none where its search suggests a lower one, so those that have one needn't be typical. Nor has it one in a method in which the hop is shallow, with a filled level at its start or a counted saddle over the conduction edge or within 0.3 eV of it. Rates are from harmonic transition-state theory with quantum modes and no thermal expansion, times Skodje and Truhlar's tunnelling factor for a parabolic barrier. A prefactor is one saddle's rate divided by exp(−barrier/kT), so it includes the zero-point energy, which the barrier leaves out. Every method's rate has r²SCAN's prefactor, in which any other mode within 15 cm⁻¹ of zero counts as 15. Two sites of a cell that give the same values, as where they lead to one form, count once. The methods share their sites, so they can agree on a difference that is only the sites' scatter, and the margin is only about one standard error of a difference. Against the RPA at the same structures, 36 barriers of defects with H were on average 12% lower in r²SCAN, and 7 to 8% in HSE06 and DD-PBE0, while HISS's scattered by 12%. For 24 of bare vacancies, the root mean square difference was 5% in HSE06 and DD-PBE0, 10% in r²SCAN and 14% in HISS. Converged again in cells eight times as large, in r²SCAN at the lower cutoff, 61 barriers moved by 0.10 eV (root mean square; 12% of their mean), and most where the defect rearranges the film widely. Nine more had saddles whose filled level lay over r²SCAN's conduction edge or within 0.3 eV of it, and at least four of those ionised. Even with their electrons kept at the defect, the nine fell by 25% on average (17% in HSE06 at those structures), and two by over 75%. We found no measured barrier or rate that is known to be this defect's, so these values are unchecked. Models of films' anneals and transistors' drift that were built on like calculations have missed their tests against measurements."], "members": [{"member": "In:Ga:Zn = 1:0:1, cooled at 10 K/ps", "note": "Over 8 of 28 sites, with a standard error of about 1.06. In r²SCAN the defect would probably ionise first at 8 of them, and the hop is shallow at 7 of them, where a larger cell would probably lower its barrier.", "DD-PBE0": -0.6, "HISS": -2.0}, {"member": "In:Ga:Zn = 5:1:6, cooled at 10 K/ps", "note": "Over 13 of 28 sites, with a standard error of about 1.41. In r²SCAN the defect would probably ionise first at 13 of them, and the hop is shallow at 11 of them, where a larger cell would probably lower its barrier.", "DD-PBE0": -0.6}, {"member": "In:Ga:Zn = 2:1:3, cooled at 10 K/ps", "note": "Over 16 of 28 sites, with a standard error of about 1.07. In r²SCAN the defect would probably ionise first at 15 of them, and the hop is shallow at 12 of them, where a larger cell would probably lower its barrier.", "DD-PBE0": 1.7}, {"member": "In:Ga:Zn = 1:1:2, cooled at 30 K/ps", "note": "Over 25 of 32 sites, with a standard error of about 0.84. In r²SCAN the defect would probably ionise first at 22 of them, and the hop is shallow at 19 of them, where a larger cell would probably lower its barrier.", "DD-PBE0": -0.2}, {"member": "In:Ga:Zn = 0:1:1, cooled at 10 K/ps", "note": "Over 24 of 32 sites, with a standard error of about 0.78. In r²SCAN the defect would probably ionise first at 19 of them, and the hop is shallow at 6 of them, where a larger cell would probably lower its barrier.", "DD-PBE0": -0.7, "HISS": -2.0, "HSE06, relaxed": 0.1}], "agreement": {"margin": 2.0, "all methods": {"on_each_member's_sign": {"agree": 0, "disagree": 0, "too_close_to_tell": 2}, "on_each_pair's_order": {"agree": 0, "disagree": 0, "too_close_to_tell": 1}}, "HISS against DD-PBE0": {"on_each_member's_sign": {"agree": 0, "disagree": 0, "too_close_to_tell": 2}, "on_each_pair's_order": {"agree": 0, "disagree": 0, "too_close_to_tell": 1}, "mean_difference": -1.35, "mean_absolute_difference_as_percent_of_the_mean_size": null, "mean_absolute_difference_in_changes_between_members_as_percent_of_their_mean_size": null}}}]}